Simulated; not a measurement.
{"formula": "CuAuGa2Se4", "space_group": "I-42m", "property": "electric field gradients and quadrupole couplings", "method": {"name": "r²SCAN", "program": "dft", "known_error": "These runs use's own PAW data, which differ from the ground state's."}, "notes": ["The gradients are for atoms at rest. Vzz is the tensor's principal value of largest size. A coupling is the size of eQVzz/h, for the isotope's tabulated quadrupole moment Q (Stone, IAEA, INDC(NDS)-0833, 2021).", "Spin–orbit coupling is left out, which can move the gradients at and beside Au. In our tests it moved some heavy elements' by next to nothing, and Bi's in Bi₂Se₃ by over half.", "The remaining notes are on the crystal's structure and ground state.", "r²SCAN puts Cu's and Ag's filled d levels too high, so such a compound's gap is typically 0.6 to 1.1 eV too narrow, and can close."], "caution": "Some of these results are doubtful; see the notes after them.", "structure": {"cell": {"a": 5.638, "c": 11.652}, "sites": [["Cu", "2a", 0, 0, 0], ["Au", "2b", 0, 0, 0.5], ["Ga", "4d", 0, 0.5, 0.25], ["Se", "8i", 0.2357, 0.2357, 0.1278]], "relaxed_in": "r²SCAN", "starting_structure": "a calculated one from the Alexandria database"}, "values": {"sites": {"Cu": {"Vzz_1e21_V_per_m2": -2.36, "asymmetry": 0.0, "isotope": "63Cu", "quadrupole_coupling_size_MHz": 12.5, "highest_NQR_line_MHz": 6.27}, "Au": {"Vzz_1e21_V_per_m2": -4.6, "asymmetry": 0.0, "Vzz_axis": "along c", "isotope": "197Au", "quadrupole_coupling_size_MHz": 60.8, "highest_NQR_line_MHz": 30.4}, "Ga": {"Vzz_1e21_V_per_m2": 1.69, "asymmetry": 0.0, "isotope": "69Ga", "quadrupole_coupling_size_MHz": 7.0, "highest_NQR_line_MHz": 3.5}, "Se": {"Vzz_1e21_V_per_m2": -18.1, "asymmetry": 0.72}}}, "ground_state": {"method": "r²SCAN", "program": "dft", "energy_above_hull_meV_per_atom": 68, "magnetic_order": "none"}, "notes_on_the_results": {"notes": ["By Löwdin's projections in the DFT code, Au's d orbitals hold 9.80 electrons, and dxy + dx²−y² − (dxz + dyz)/2 − dz² is −0.02, with z along the axis of Vzz. These counts move charge from anions to cations, so they compare only between sites with like neighbours, and to about 0.03 electron. A positive imbalance makes Vzz more positive, but uneven p orbitals, which aren't counted, often outweigh it.", "The gradient at Au is less sure than the known error says. Those of linear gold(I) were 11 to 38% too small, and those of square-planar gold(III) up to 1.9 mm/s off, most of all where the measured one is near zero.", "At Cu, Ga and Se, a coarser mesh of k-points may change the gradient by up to a quarter, or by 0.04 × 10²¹ V/m² where it is small."]}, "run_times": {"this_property": ["r²SCAN single point with electric field gradients (8 atoms, 2,304 k-points): 2.3 min on 4 vCPUs (Intel Xeon).", "r²SCAN single point with electric field gradients on a coarser k-mesh as a check (8 atoms, 1,024 k-points): 40 s on 4 vCPUs (Intel Xeon).", "r²SCAN single point (8 atoms, 600 k-points): 40 s on 4 vCPUs (AMD EPYC).", "Together these used 15 vCPU-minutes."]}}